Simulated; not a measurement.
{"title": "Later ligand exchange, on α-cristobalite SiO₂(101) with 4.9 single silanols per nm²: first HfCl₄ binds at O–H and loses Cl as HCl; and in this step the grafted group loses Cl as HCl to another O–H", "sort": "later ligand exchange", "process": "Steps of this sort occur in a precursor's half-cycle of atomic layer deposition. These molecules and this surface are one of many combinations that were calculated for comparison, and need not be a working process.", "equation": "O–H* + O–HfCl₃* → (O)₂HfCl₂* + HCl", "notation": "A star marks what is bound to the surface. The atoms before a grafted atom count the surface's hydrogens that its ligands have taken, and it may be bonded to more.", "surface": "α-cristobalite SiO₂(101) with 4.9 single silanols per nm², carrying the product of O–H* + HfCl₄ → O–HfCl₃* + HCl. Its Hf atom is bonded to one O and one OH of the face's own", "molecules": ["HfCl₄, hafnium tetrachloride", "HCl, hydrogen chloride"], "series": [{"series": "on several surfaces: first HfCl₄ binds at X–H and loses Cl as HCl; and in this step the grafted group loses Cl as HCl to another X–H", "what_changes": "the surface", "here": "α-cristobalite SiO₂(101) with 4.9 single silanols per nm²"}, {"series": "on α-cristobalite SiO₂(101) with 4.9 single silanols per nm²: first MCl₄ binds at O–H and loses Cl as HCl; and in this step the grafted group loses Cl as HCl to another O–H", "what_changes": "the central atom M", "here": "Hf"}, {"series": "on α-cristobalite SiO₂(101) with 4.9 single silanols per nm²: first HfL₄ binds at O–H and loses L as HL; and in this step the grafted group loses L as HL to another O–H", "what_changes": "the ligand L", "here": "Cl"}, {"series": "on α-cristobalite SiO₂(101) with 4.9 single silanols per nm²: HfCl₄ loses one Cl after another, the first as it arrives from the gas", "what_changes": "the number of ligands already lost", "here": 1}], "method": {"slab": "The slab was cut from the bulk crystal, with two sheets of tetrahedra. Its lowest layers are held at the bulk's places, and their cut bonds are capped with H. Its top was annealed with the learned potential PET-MAD-S 1.6, and r²SCAN+rVV10 then chose among several forms. The cell has r²SCAN+rVV10's own lattice constants. For this record DFT relaxed all but the 40 held atoms of the slab's 115 (HfSi₃₂H₁₅O₆₄Cl₃), in a periodic cell of 12.86 by 12.86 Å at 99° (1.63 nm²) that is 25 Å high.", "dft": "Plane-wave PAW DFT in our DFT code, with a cutoff of 540 eV (around which the plane waves fade out), the Γ point alone, Gaussian smearing of 0.01 eV and a dipole correction. Each gas is one molecule in a box, at the same cutoff. Structures were converged on r²SCAN+rVV10's own forces, to 0.03 eV/Å unless a doubt says otherwise, by our optimiser, in which a learned potential only chooses the next point. Each energy is then a single point with a search for lower electronic states, magnetic ones included. The values in HSE06-D3(BJ), rev-vdW-DF2, RPBE and ωB97M-V are such single points on r²SCAN+rVV10's structures, and not those methods' own minima or saddles. RPBE has no dispersion term, so can put a state that dispersion binds, as it does a large adsorbed molecule, far too high.", "search": "Paths were searched with the potential PET-MAD (PET-MAD-S 1.6, learned from r²SCAN without spin), with D3(BJ) added. From 12 choices of reacting atoms it relaxed 204 poses with the bonds half made, tried to climb from 32 of them to saddles, and drove the bonds from 20 other starts, and found 48 paths, repeats included. The choices were of these sorts: at an OH bonded to one Hf and one Si, with that group's own hydrogen; at an OH bonded to one Si, with that group's own hydrogen; at an OH bonded to one Hf and one Si, with the proton of a neighbour, an OH bonded to one Si. A second learned potential made 156 further searches for saddles. 10 of the lowest paths were then tried in DFT. The record gives one that runs downhill from the gas if there is one, and otherwise the lowest, preferring those without side reactions. Each saddle has a negative curvature in DFT, and was followed down on both sides. A lower path, or another reaction altogether, may exist.", "zero_point_terms": "They are harmonic, from the vibrations of 10 atoms at and around the reacting bonds, with all the others held. Each is for r²SCAN+rVV10's own states, and needn't suit a method whose value is between others."}, "known_errors": ["This sort of step missed our check against measurements. Against 4 measured apparent activation energies, of silanes with silica's OH and of water with Al–CH₃, with zero-point terms added, r²SCAN+rVV10 was off by 0.27 eV on average (31% of their mean size), and too low in 2. On the same structures the error was 0.26 eV (30%) in HSE06-D3(BJ), 0.28 eV (33%) in rev-vdW-DF2, 0.48 eV (56%) in RPBE. Of 5 differences over 0.3 eV between those cases, r²SCAN+rVV10 had the right sign in 3, and was off by 0.45 eV (55%) on average. One reference was measured in supercritical CO₂, and one is our slope through two measured rates. No barrier of a metal precursor, or on a nitride, was checked. As a rough test of energies, one molecule's ligand exchanges in r²SCAN+rVV10 released this share of a whole cycle's measured heat, which includes the film's condensation: 72% for Al₂O₃.", "In 97 random steps of this kind, searched with one potential, a second search with twice the tries found a path more than 0.1 eV lower, or one with no barrier, in 16, where barriers averaged 0.9 eV. Three slower ones hadn't ended, and neither search can find a mechanism that wasn't among its routes.", "On our structures, mostly of non-metals, VASP's single points repeated 133 of r²SCAN+rVV10's barriers to 0.008 eV on average (1% of their mean size), and 159 reaction energies to 0.012 eV (1%). A finer k-mesh moved such values by under 0.01 eV on average (under 1%), and by 0.17 eV at most.", "Energies are electronic ones, extrapolated to no smearing, with no zero-point, thermal or entropy terms and no spin–orbit coupling. They hold for this slab and coverage, and the slab's size wasn't varied for this case."], "reacting_bonds": {"site_and_mechanism": "at an OH bonded to one Si, with that group's own hydrogen", "bonds_to_form": ["H109–Cl114", "Hf112–O105"], "bonds_to_break": ["O105–H109"], "bonds_free_to_break_or_stay": ["Hf112–Cl114"]}, "outcome": "One saddle was found on the path. The path's largest rise is from the surface before the step to the products apart.", "values": [{"quantity": "barrier", "definition": "The energy of the saddle less that of the surface before the step. The path itself starts 0.36 eV above the latter, and no barrier between those two was calculated.", "eV": {"r²SCAN+rVV10": 0.69, "HSE06-D3(BJ)": 0.71, "rev-vdW-DF2": 0.62, "RPBE": 0.62, "ωB97M-V": 0.81}, "agreement": "The slab's 4 methods with dispersion span 0.19 eV, or 28% of r²SCAN+rVV10's value.", "zero_point_term_to_add_eV": {"r²SCAN+rVV10": -0.15}}, {"quantity": "reverse barrier", "definition": "The energy of the saddle less that of the path's end.", "eV": {"r²SCAN+rVV10": 0.12, "HSE06-D3(BJ)": 0.17, "rev-vdW-DF2": 0.15, "RPBE": 0.27, "ωB97M-V": 0.27}, "agreement": "The slab's 4 methods with dispersion span 0.15 eV, or 125% of r²SCAN+rVV10's value.", "zero_point_term_to_add_eV": {"r²SCAN+rVV10": -0.03}}, {"quantity": "largest rise", "definition": "Each method's own largest rise from one state to a later one, between the reactants and the products, among the states that it calculated. In r²SCAN+rVV10 it's from the surface before the step to the products apart.", "eV": {"r²SCAN+rVV10": 0.78, "HSE06-D3(BJ)": 0.74, "rev-vdW-DF2": 0.63, "RPBE": 0.62, "ωB97M-V": 0.81}, "agreement": "The slab's 4 methods with dispersion span 0.18 eV, or 23% of r²SCAN+rVV10's value.", "zero_point_term_to_add_eV": {"r²SCAN+rVV10": -0.16}}, {"quantity": "reaction energy", "definition": "The energy of the products apart less that of the surface before the step. It's negative where the step releases energy. The surface after was relaxed from this path's end, and may not be in its lowest form.", "eV": {"r²SCAN+rVV10": 0.78, "HSE06-D3(BJ)": 0.74, "rev-vdW-DF2": 0.63, "RPBE": 0.22, "ωB97M-V": 0.76}, "agreement": "The slab's 4 methods with dispersion agree on the sign, and span 0.15 eV, or 19% of r²SCAN+rVV10's value. RPBE, without dispersion, has the same sign as r²SCAN+rVV10.", "zero_point_term_to_add_eV": {"r²SCAN+rVV10": -0.16}}, {"quantity": "reaction energy before anything leaves", "definition": "The energy of the path's end less that of the surface before the step.", "eV": {"r²SCAN+rVV10": 0.56, "HSE06-D3(BJ)": 0.55, "rev-vdW-DF2": 0.48, "RPBE": 0.36, "ωB97M-V": 0.54}, "agreement": "The slab's 4 methods with dispersion agree on the sign, and span 0.08 eV, or 14% of r²SCAN+rVV10's value. RPBE, without dispersion, has the same sign as r²SCAN+rVV10.", "zero_point_term_to_add_eV": {"r²SCAN+rVV10": -0.12}}, {"quantity": "desorption energy of what leaves", "definition": "The energy of the products apart less that of the path's end. It includes the surface's relaxation afterwards, and no barrier to it was searched for.", "eV": {"r²SCAN+rVV10": 0.22, "HSE06-D3(BJ)": 0.19, "rev-vdW-DF2": 0.15, "RPBE": -0.13, "ωB97M-V": 0.22}, "agreement": "The slab's 4 methods with dispersion agree on the sign, and span 0.07 eV, or 32% of r²SCAN+rVV10's value. RPBE, without dispersion, has the opposite sign to r²SCAN+rVV10.", "zero_point_term_to_add_eV": {"r²SCAN+rVV10": -0.04}}], "rate_constants": {"about": "log₁₀ of rates in s⁻¹ over one saddle at one site, by harmonic transition-state theory. Each takes its method's energies, and r²SCAN+rVV10's quantum vibrations of the atoms that the zero-point terms cover, with those under 50 cm⁻¹ raised to that. The spread is that of the methods with dispersion. It isn't the whole error, since tunnelling, other paths, anharmonic motion and the other atoms' entropy are left out. None is given where a barrier is too low for the theory, or from a molecule that the method binds by under 3kT. They haven't been checked against measurements, and aren't rates of growth or etching.", "tables": [{"of": "From the surface before the step over the saddle.", "rates": [{"celsius": 100, "log10_per_second": {"r²SCAN+rVV10": 5.6, "HSE06-D3(BJ)": 5.2, "rev-vdW-DF2": 6.4, "RPBE": 6.4, "ωB97M-V": 3.9}, "spread_in_decades": 2.5}, {"celsius": 200, "log10_per_second": {"r²SCAN+rVV10": 7.2, "HSE06-D3(BJ)": 6.9, "rev-vdW-DF2": 7.8, "RPBE": 7.8, "ωB97M-V": 5.8}, "spread_in_decades": 2.0}, {"celsius": 300, "log10_per_second": {"r²SCAN+rVV10": 8.2, "HSE06-D3(BJ)": 7.9, "rev-vdW-DF2": 8.7, "RPBE": 8.8, "ωB97M-V": 7.1}, "spread_in_decades": 1.6}, {"celsius": 400, "log10_per_second": {"r²SCAN+rVV10": 8.9, "HSE06-D3(BJ)": 8.7, "rev-vdW-DF2": 9.4, "RPBE": 9.4, "ωB97M-V": 8.0}, "spread_in_decades": 1.4}]}, {"of": "Backwards from the path's end over the saddle. The molecule can desorb instead, so this doesn't rank gases by how readily they react.", "rates": [{"celsius": 100, "log10_per_second": {"r²SCAN+rVV10": 10.3, "HSE06-D3(BJ)": 9.8, "rev-vdW-DF2": 10.1, "RPBE": null, "ωB97M-V": 8.4}, "spread_in_decades": 1.9}, {"celsius": 200, "log10_per_second": {"r²SCAN+rVV10": 10.5, "HSE06-D3(BJ)": 10.1, "rev-vdW-DF2": null, "RPBE": null, "ωB97M-V": 9.0}}, {"celsius": 300, "log10_per_second": {"r²SCAN+rVV10": 10.6, "HSE06-D3(BJ)": 10.3, "rev-vdW-DF2": null, "RPBE": null, "ωB97M-V": 9.4}}, {"celsius": 400, "log10_per_second": {"r²SCAN+rVV10": 10.7, "HSE06-D3(BJ)": null, "rev-vdW-DF2": null, "RPBE": null, "ωB97M-V": 9.6}}]}]}, "notes": ["A separate search over sites and conformers found no product of this equation alone that lies more than 0.05 eV below this path's."], "states": {"about": "All of these are r²SCAN+rVV10's, unless a key names another method. An atom's number is its place in the cell, and a bonded neighbour is any atom within about 1.3 times the sum of the covalent radii, which at a saddle can be a mere contact. Energies count from the surface before the step, with any arriving gas far away. An imaginary wavenumber is from DFT's curvature along a direction that the optimiser's model gave, so its size is a lower limit. Stiff vibrations are the harmonic ones above 1300 cm⁻¹, of the atoms around the reacting bonds alone. A slab's gap and edges are those of the whole thin slab at its k-points, surface states and underside included, so they aren't the material's own. Where a molecule has no bound empty level, its LUMO is a state of its box. The dipole is the whole cell's, and is positive where its positive end is on top.", "in_order": [{"state": "the surface before the step", "is": "a minimum", "energy_eV": 0.0, "lengths_Å": {"H109–Cl114": 5.59, "Hf112–O105": 3.9, "O105–H109": 0.97, "Hf112–Cl114": 2.36}, "stiff_vibrations_per_cm": [3568, 3667], "bonded_neighbours_Å": {"O105": "H109 0.97, Si82 1.62", "H109": "O105 0.97", "Hf112": "O98 1.92, O104 2.35, Cl113 2.33, Cl114 2.36, Cl115 2.38", "Cl114": "Hf112 2.36"}, "bader_charges_e": {"O105": -1.47, "H109": 0.62, "Hf112": 2.55, "Cl114": -0.65}, "gap_eV": {"r²SCAN+rVV10": 5.37, "HSE06-D3(BJ)": 6.35}, "band_edges_from_the_vacuum_eV": {"r²SCAN+rVV10": {"highest_filled": -8.23, "lowest_empty": -2.86}, "HSE06-D3(BJ)": {"highest_filled": -8.85, "lowest_empty": -2.5}}, "dipole_e_Å": -0.46}, {"state": "the path's start", "is": "a minimum", "energy_eV": 0.36, "lengths_Å": {"H109–Cl114": 2.11, "Hf112–O105": 2.28, "O105–H109": 0.99, "Hf112–Cl114": 2.47}, "other_bonds_since_the_reactants": "O104–Hf112 parted"}, {"state": "the saddle", "is": "a saddle", "energy_eV": 0.69, "lengths_Å": {"H109–Cl114": 1.44, "Hf112–O105": 2.05, "O105–H109": 1.36, "Hf112–Cl114": 2.8}, "angles_deg": {"O105–H109–Cl114": 149, "Hf112–Cl114–H109": 59, "H109–O105–Hf112": 87, "Cl114–Hf112–O105": 65}, "imaginary_wavenumber_per_cm": 307, "stiff_vibrations_per_cm": [1478, 3816], "bonded_neighbours_Å": {"O105": "Si82 1.64, Hf112 2.05", "H109": "Cl114 1.44", "Hf112": "O98 1.92, O105 2.05, Cl115 2.30, Cl113 2.35, Cl114 2.80", "Cl114": "H109 1.44, Hf112 2.80"}, "bader_charges_e": {"O105": -1.48, "H109": 0.49, "Hf112": 2.57, "Cl114": -0.55}, "gap_eV": {"r²SCAN+rVV10": 5.81, "HSE06-D3(BJ)": 6.86}, "dipole_e_Å": -0.33, "other_bonds_since_the_reactants": "O104–Hf112 parted"}, {"state": "the path's end", "is": "a minimum", "energy_eV": 0.56, "lengths_Å": {"H109–Cl114": 1.28, "Hf112–O105": 1.94, "O105–H109": 2.69, "Hf112–Cl114": 3.13}, "stiff_vibrations_per_cm": [2931, 3816], "bonded_neighbours_Å": {"O105": "Si82 1.62, Hf112 1.94", "H109": "Cl114 1.28", "Hf112": "O98 1.92, O105 1.94, Cl115 2.32, Cl113 2.37, Cl114 3.13", "Cl114": "H109 1.28, Hf112 3.13"}, "bader_charges_e": {"O105": -1.49, "H109": 0.32, "Hf112": 2.57, "Cl114": -0.3}, "gap_eV": {"r²SCAN+rVV10": 6.03, "HSE06-D3(BJ)": 7.13}, "dipole_e_Å": -0.09, "other_bonds_since_the_reactants": "O104–Hf112 parted"}, {"state": "the surface after the step", "is": "a minimum", "lengths_Å": {"Hf112–O105": 1.92}, "stiff_vibrations_per_cm": [3806], "bonded_neighbours_Å": {"O105": "Si82 1.62, Hf112 1.92", "Hf112": "O98 1.92, O105 1.92, Cl115 2.31, Cl113 2.35"}, "bader_charges_e": {"O105": -1.47, "Hf112": 2.56}, "gap_eV": {"r²SCAN+rVV10": 6.04, "HSE06-D3(BJ)": 7.19}, "band_edges_from_the_vacuum_eV": {"r²SCAN+rVV10": {"highest_filled": -8.34, "lowest_empty": -2.3}, "HSE06-D3(BJ)": {"highest_filled": -9.16, "lowest_empty": -1.97}}, "dipole_e_Å": -0.21, "other_bonds_since_the_reactants": "O104–Hf112 parted"}, {"state": "the leaving gas", "is": "a molecule of HCl", "lengths_Å": {"H109–Cl114": 1.28}, "stiff_vibrations_per_cm": [2972], "bonded_neighbours_Å": {"H109": "Cl114 1.28", "Cl114": "H109 1.28"}, "bader_charges_e": {"H109": 0.29, "Cl114": -0.29}, "homo_lumo_gap_eV": {"r²SCAN+rVV10": 7.78, "HSE06-D3(BJ)": 8.29}}]}, "structures": {"about": "Positions in Å of the reacting groups and the atoms that hold them, with the vacuum along +z. The slab is periodic in its plane, so two bonded atoms may be printed a cell apart. The minima and saddles are r²SCAN+rVV10's.", "the path's start": "Si82 3.43 2.62 12.69; O98 3.26 -1.12 13.63; O105 3.24 1.82 14.15; H109 2.87 2.38 14.87; Hf112 2.71 -0.13 15.21; Cl113 0.82 -1.44 15.59; Cl114 1.71 1.73 16.51; Cl115 4.37 -0.77 16.67", "the saddle": "Si82 3.41 2.66 12.72; O98 3.26 -1.18 13.70; O105 3.21 1.85 14.14; H109 2.68 2.46 15.23; Hf112 2.85 0.08 15.09; Cl113 0.74 -0.77 15.68; Cl114 2.06 2.35 16.52; Cl115 4.43 -0.45 16.68", "the path's end": "Si82 3.40 2.66 12.74; O98 3.28 -1.22 13.76; O105 3.24 1.83 14.12; H109 3.14 3.28 16.39; Hf112 3.02 0.15 15.06; Cl113 0.84 -0.37 15.84; Cl114 2.33 2.51 17.02; Cl115 4.66 -0.22 16.65"}, "run_times": ["search for the lowest product with the learned potential PET-MAD and D3(BJ), 2 runs (115 to 117 atoms): 596 to 749 s each on 16 vCPUs (AMD EPYC).", "first guesses at the step's saddles with the learned potential PET-MAD and D3(BJ), 2 runs (115 to 117 atoms): 359 to 635 s each on 16 vCPUs (AMD EPYC).", "relaxations with a learned potential, and not DFT, 2 runs (113 to 115 atoms): 24 to 51 s each on one shared H100.", "checks of the proposed structures with the learned potential PET-MAD and D3(BJ), 3 runs (115 to 117 atoms): 21 to 83 s each on 8 vCPUs (AMD EPYC, Intel Xeon).", "r²SCAN+rVV10 relaxation in our DFT code, with the learned potential PET-MAD choosing the steps, 11 runs (112 to 115 atoms): 25 to 115 s each on 16 vCPUs (AMD EPYC).", "r²SCAN+rVV10 single point in our DFT code, with a search for lower electronic states, 16 runs (112 to 115 atoms): 40 to 264 s each on 16 vCPUs (AMD EPYC, Intel Xeon).", "r²SCAN+rVV10 relaxation of a molecule in our DFT code, with the learned potential PET-MAD choosing the steps, 2 runs (2 to 5 atoms): 17 to 26 s each on 8 vCPUs (AMD EPYC).", "r²SCAN+rVV10 single point of a molecule in our DFT code, with a search for lower electronic states, 2 runs (2 to 5 atoms): 28 to 31 s each on 8 vCPUs (AMD EPYC, Intel Xeon).", "search for the step's paths with the learned potential PET-MAD and D3(BJ) (115 atoms): 4,283 s on 16 vCPUs (AMD EPYC).", "searches for saddles and their ends with a learned potential, and not DFT, 3 runs (115 atoms): 22 to 220 s each on one shared H100.", "turning groups about their bonds, with no energies: 3 s on 4 vCPUs (AMD EPYC).", "r²SCAN+rVV10 search for saddles and their ends in our DFT code, with the learned potential PET-MAD choosing the steps (115 atoms): 2,945 s on 16 vCPUs (AMD EPYC).", "rev-vdW-DF2 single point of a molecule in our DFT code, with a search for lower electronic states (2 atoms): 17 s on 8 vCPUs (Intel Xeon).", "RPBE single point of a molecule in our DFT code, with a search for lower electronic states (2 atoms): 10 s on 8 vCPUs (Intel Xeon).", "HSE06-D3(BJ) single point of a molecule in our DFT code, with a search for lower electronic states (2 atoms): 17 s on 8 vCPUs (Intel Xeon).", "ωB97M-V single point of a molecule in our DFT code, with a search for lower electronic states (2 atoms): 52 s on 8 vCPUs (AMD EPYC).", "rev-vdW-DF2 single point in our DFT code, with a search for lower electronic states (115 atoms): 59 s on 16 vCPUs (Intel Xeon).", "RPBE single point in our DFT code, with a search for lower electronic states (115 atoms): 58 s on 16 vCPUs (Intel Xeon).", "HSE06-D3(BJ) single point in our DFT code, with a search for lower electronic states (115 atoms): 14 s on one H200.", "ωB97M-V single point in our DFT code, with a search for lower electronic states (115 atoms): 35 s on one H200.", "rev-vdW-DF2 single points on 3 structures in our DFT code, with a search for lower electronic states (115 atoms): 159 s on 16 vCPUs (AMD EPYC).", "RPBE single points on 3 structures in our DFT code, with a search for lower electronic states (115 atoms): 158 s on 16 vCPUs (AMD EPYC).", "HSE06-D3(BJ) single points on 3 structures in our DFT code, with a search for lower electronic states (115 atoms): 34 s on one H200.", "ωB97M-V single points on 3 structures in our DFT code, with a search for lower electronic states (115 atoms): 84 s on one H200.", "r²SCAN+rVV10 force constants by finite differences in our DFT code, 4 runs (113 to 115 atoms): 492 to 1,045 s each on 16 vCPUs (AMD EPYC, Intel Xeon).", "r²SCAN+rVV10 force constants by finite differences in our DFT code (2 atoms): 43 s on 8 vCPUs (AMD EPYC)."]}